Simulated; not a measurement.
{"property": "capture of carriers at a defect's level", "host": "α-Al₂O₃", "formula": "Al2O3", "space_group": "R-3c", "defect": "C on a site of O next to Hf on a site of Al", "symbol": "C_O–Hf_Al", "level": "(+3/+2)", "method": "Every value is calculated by DFT, and not measured, in our plane-wave PAW DFT code. Each is under its method's name: the screened hybrid HSE06; DD-r²SCAN, which is r²SCAN with a share of 1/ε∞ = 0.322 of unscreened exact exchange; the middle-range hybrid HISS; or plain r²SCAN, whose gap is too narrow. The cell has 190 sites, on r²SCAN's lattice, with one mean-value k-point and smooth cutoffs centred on 510 eV (HSE06 and HISS) and 540 eV (DD-r²SCAN and r²SCAN). Each charge's start came from a search of many sites, shapes and spins in r²SCAN and HSE06, on an earlier build. HSE06 relaxed those starts. To find two states that a downhill path joins, one charge's structure is then given the other charge and relaxed. Each method relaxed both states at those spins, and followed each along the line through the minima, with closed shells kept unpolarised. Lower electronic states were searched for at both minima's structures, and not at the other points. The points take a looser SCF tolerance than the default, which moved a test's energy by under 0.2 meV. Where the carrier leaves its orbital on the defect, the difference of the two curves is extended as a straight line. Levels have Kumagai and Oba's correction (Phys. Rev. B 89, 195205), and count from that method's own band edges. The ions beyond the cell are added, as a second vibration that a point charge displaces, to the relaxation energies, Huang–Rhys factors, light, barriers and cross-sections. Cross-sections follow Alkauskas, Yan and Van de Walle (Phys. Rev. B 90, 075202), on each method's anharmonic curves. All take HSE06's electron–phonon coupling with the bands within 26 meV of the edge, uncorrected for the cell's charge, and a point charge's Sommerfeld factor at HSE06's harmonic mean mass. That analysis is by our own code. There is no spin–orbit coupling, dispersion term, vibrational entropy or narrowing of the gap by vibrations.", "lab_check": {"result": "This kind missed most of the marks that were set before it was compared with measurements. Only its levels passed. The figures are HSE06's, mostly for Si, Ge and GaN, and no gate oxide or silicon nitride was checked.", "levels": "Passed in HSE06 and DD-r²SCAN, and missed in the other two. 55 of 57 were found, and missed by 0.13 eV on average (10% of the gap), and by up to 0.67. DD-r²SCAN's missed by 0.13, HISS's by 0.18 and r²SCAN's by 0.28. Differences within a host missed by 0.14 eV, which is 90% of their mean size, though those over 0.2 eV had the right sign in 93% of pairs. The only three in oxides (Ga₂O₃ and ZnO) were all about 0.4 eV too shallow (34 to 71% of their depth). HSE06's gaps of GaN and AlN are 8% too narrow, and the other hybrids' 5 to 16% too wide. Oxides' gaps may be further off.", "relaxation_energies": "Missed. 20 were too large by 0.17 eV on average (53% of the measured mean), as an offset and not a factor, and the other hybrids' were larger still. In GaN about 0.07 eV of that comes from how the measured ones are defined. Changes within a host were good to 28%, and those over 0.1 eV had the right sign in 96% of pairs. Ten phonon energies were 37% too low, largely as they leave out the ions beyond the cell.", "light": "Missed. All 16 energies were too low, by 0.45 eV on average (17%; DD-r²SCAN's missed by 12% and HISS's by 11%) and by up to 1.3 in ZnO, though changes over 0.2 eV within a host all had the right sign. Ten widths in GaN were within 11% on average, but their order was unreliable.", "cross_sections": "Missed badly. 30 of 44 got a value. The 16 that release under three times their relaxation energy were off by a median factor of 10, and by up to 10⁵. The other 14 were off by a median factor of about 6,000, and by up to 10¹⁰ or more, nearly all too low, as were all 7 at attractive centres.", "barriers": "Missed. The cross-sections' own had a value for only 11, which missed by 0.02 eV on average, or as much as their size. Of the 16 classical barriers on the curves, 8 were under 0.1 eV, and the rest were 0.12 to 2.3 eV. So a high barrier or a small cross-section here doesn't show that the real capture is slow."}, "known_error": "A random sample, of 69 levels of 25 defects, was repeated in HSE06 in a cell about twice as large, at one k-point. In gaps over 2 eV the levels moved by 0.3% of the gap on average, the relaxation energies by 1.5% of their mean and the barriers by 5% of theirs. In narrower gaps those were 1.3%, 7% and 27%, the last mostly in a few cases. Cross-sections typically moved under twofold, but at worst by over 10⁵ (in Ge). By the later, fuller set of those repeats, about one in nine distances between the minima, and one in seven Huang–Rhys factors, moved by 10% or more. Searching 26 crossings in all coordinates changed their barriers by about 20% of their mean, and lowered 5 by over 0.1 eV. In a small cell, VASP's HSE06 repeated 172 sums of the two relaxation energies to 0.3% of their mean in the wider gaps, and to 0.5% in the narrower. In one more it ended in another electronic state, and was 55% higher. A barrier that rests on an extended curve is rough. Searching 61 defects again, with three times the random moves, found a lower state at 7 of their 183 stable charges (4%).", "definitions": "Q is the mass-weighted distance along the straight line from the higher charge's minimum (x = 0) to the lower's (x = 1). A charge's relaxation energy is its energy at the other's structure above its own minimum. Its phonon energy is from the cell's curvature along Q about that minimum, and its Huang–Rhys factor counts the phonons in its relaxation. A barrier on the curves is the least classical energy at which the two states meet, with the carrier at its band's edge. Tunnelling or a crossing off the line can make a real activation energy far lower, and a repulsive centre's field adds to it. Marcus's is (released − λ)²/4λ, for the mean relaxation energy λ, where the two are within twofold. A capture is inverted if it releases more than the final charge's relaxation energy. Light's energies are vertical ones, between the level and that band's edge. They're given where they lie in the gap and both charges keep the carrier on the defect, and don't show that it glows. A width is at half height, for a Gaussian. It takes one vibration along the line for all those in the cell, and so is narrower than they would give wherever soft and stiff ones both take part. A cross-section is for direct capture by many phonons alone, into one final structure, and is the coefficient over √(3kT/m), with the density-of-states mass. It leaves out capture through excited or hydrogen-like states, other vibrations, Auger capture and light, so a real one can be far larger. The carrier is taken to be in its band, though many oxides trap holes by themselves. A host's atom between the sites, with an empty site beside it, has sometimes just swung aside by about 1 Å, with its bonds whole. A small v is a vacancy.", "notes_with_values_in_HSE06_unless_they_name_another_method": ["Some of these results are doubtful; see the notes after them."], "band_gap_eV": {"HSE06": 8.11, "DD-r²SCAN": 10.15, "HISS": 9.45, "r²SCAN": 7.15}, "level_above_valence_band_eV": {"HSE06": 3.76, "DD-r²SCAN": 4.76, "HISS": 4.41, "r²SCAN": 2.9}, "distance_between_the_minima_u½Å": {"HSE06": 2.65, "DD-r²SCAN": 2.93, "HISS": 2.89, "r²SCAN": 2.57}, "longest_move_of_an_atom_Å": {"HSE06": 0.16, "DD-r²SCAN": 0.17, "HISS": 0.17, "r²SCAN": 0.16}, "part_of_each_relaxation_energy_from_ions_beyond_the_cell_eV": 0.39, "states": [{"charge": 3, "net_spin_μB": 0, "structure_in_HSE06": "One C lies between the sites, with 2 O at 1.49 Å, 2 Al at 1.98 to 1.99 Å and 1 Hf at 2.38 Å. One Hf lies 0.30 Å from a 6-fold site of Al, with 5 O at 1.97 to 2.23 Å and 1 C at 2.38 Å. A 4-fold site of O is empty, 1.31 Å from the C and 1.57 Å from the Hf. Those two atoms are 2.38 Å apart. Of the host's other atoms, these have drawn apart: O–Al from 1.97 to 2.58 Å and O–Al from 1.97 to 2.67 Å.", "relaxation_energy_eV": {"HSE06": 1.42, "DD-r²SCAN": 1.53, "HISS": 1.54, "r²SCAN": 1.37}, "phonon_energy_meV": {"HSE06": 35, "DD-r²SCAN": 33, "HISS": 34, "r²SCAN": 35}, "Huang_Rhys_factor": {"HSE06": 33.0, "DD-r²SCAN": 38.0, "HISS": 38.0, "r²SCAN": 31.0}}, {"charge": 2, "net_spin_μB": 1, "structure_in_HSE06": "One C lies between the sites, with 2 O at 1.48 to 1.51 Å, 2 Al at 1.95 to 1.98 Å and 1 Hf at 2.33 Å. One Hf lies 0.45 Å from a 6-fold site of Al, with 5 O at 2.02 to 2.39 Å and 1 C at 2.33 Å. A 4-fold site of O is empty, 1.41 Å from the C and 1.41 Å from the Hf. Those two atoms are 2.33 Å apart. Of the host's other atoms, these have drawn apart: O–Al from 1.97 to 2.63 Å.", "relaxation_energy_eV": {"HSE06": 1.39, "DD-r²SCAN": 1.48, "HISS": 1.48, "r²SCAN": 1.36}, "phonon_energy_meV": {"HSE06": 36, "DD-r²SCAN": 34, "HISS": 34, "r²SCAN": 36}, "Huang_Rhys_factor": {"HSE06": 32.0, "DD-r²SCAN": 36.0, "HISS": 35.0, "r²SCAN": 30.0}}], "electron_capture": {"reaction": "C_O–Hf_Al(+3) + e⁻ → C_O–Hf_Al(+2)", "centre": "attractive", "energy_released_eV": {"HSE06": 4.35, "DD-r²SCAN": 5.39, "HISS": 5.04, "r²SCAN": 4.25}, "barrier_rests_on_an_extended_curve_in": "DD-r²SCAN and HISS", "barrier_on_the_curves_eV": {"DD-r²SCAN": "over 2.5", "HISS": "over 2.5"}, "Marcus's_barrier_eV": {"HSE06": 1.54, "DD-r²SCAN": "over 2.5", "HISS": 2.05, "r²SCAN": 1.52}, "emitted_light_eV": {"HSE06": 2.96, "DD-r²SCAN": 3.92, "HISS": 3.55, "r²SCAN": 2.89}, "its_width_at_0_K_eV": {"HSE06": 0.64, "DD-r²SCAN": 0.64, "HISS": 0.64, "r²SCAN": 0.64}, "absorbed_light_that_frees_the_carrier_eV": {"HSE06": 5.77, "DD-r²SCAN": 6.92, "HISS": 6.58, "r²SCAN": 5.62}, "doubts_on_the_cross_section": "In HSE06 the capture releases over three times its relaxation energy, where one vibration gives far too little, and other routes usually take over. An attractive centre often captures much faster through its hydrogen-like states.", "direct_multiphonon_cross_section_at_300_K_cm²": {"HSE06": "under 1e-24", "DD-r²SCAN": "under 1e-24", "HISS": "under 1e-24", "r²SCAN": "under 1e-24"}, "in_HSE06": {"coupling_eV_per_u½Å": 0.02, "coupling_taken_at": "C_O–Hf_Al(+2)", "Sommerfeld_factor_at_300_K": 30.0}}, "hole_capture": {"reaction": "C_O–Hf_Al(+2) + h⁺ → C_O–Hf_Al(+3)", "centre": "repulsive", "energy_released_eV": {"HSE06": 3.76, "DD-r²SCAN": 4.76, "HISS": 4.41, "r²SCAN": 2.9}, "Marcus's_barrier_eV": {"HSE06": 0.99, "DD-r²SCAN": 1.76, "HISS": 1.38, "r²SCAN": 0.43}, "emitted_light_eV": {"HSE06": 2.34, "DD-r²SCAN": 3.23, "HISS": 2.86, "r²SCAN": 1.53}, "its_width_at_0_K_eV": {"HSE06": 0.66, "DD-r²SCAN": 0.67, "HISS": 0.67, "r²SCAN": 0.65}, "absorbed_light_that_frees_the_carrier_eV": {"HSE06": 5.15, "DD-r²SCAN": 6.23, "HISS": 5.89, "r²SCAN": 4.26}, "doubts_on_the_cross_section": "A point charge overstates the repulsion of so heavy or weakly screened a carrier.", "direct_multiphonon_cross_section_at_300_K_cm²": {"HSE06": "under 1e-24", "DD-r²SCAN": "under 1e-24", "HISS": "under 1e-24", "r²SCAN": "under 1e-24"}, "in_HSE06": {"coupling_eV_per_u½Å": 0.0079, "coupling_taken_at": "C_O–Hf_Al(+3)", "Sommerfeld_factor_at_300_K": 5.9e-06}}, "agreement_between_methods": {"the_level_lies": {"in the gap's lower half": "HSE06, DD-r²SCAN, HISS and r²SCAN"}, "the_lower_barrier_on_the_curves_is": {"the hole's": "HSE06, DD-r²SCAN, HISS and r²SCAN"}, "the_electron's_capture_is": {"inverted": "HSE06, DD-r²SCAN, HISS and r²SCAN"}, "the_hole's_capture_is": {"inverted": "HSE06, DD-r²SCAN, HISS and r²SCAN"}, "range_of_λ_among_the_hybrids_as_percent_of_its_mean": 7}, "atoms_in_HSE06": {"orbital_that_takes_the_carrier": "By Löwdin's projections at x = 0.5 and one k-point, which can make like atoms differ, it has 45% on Hf1 (mostly d) and 22% on Al3 (mostly p), and 1% on the half of the atoms that is furthest from the defect.", "bonds_and_near_distances_that_change_most_Å_from_+3_to_+2": ["Hf1–Al3 3.27 → 2.99", "O7–Hf1 2.231 → 2.392", "Al1–O1 2.257 → 2.379", "O8–Al5 2.128 → 2.019", "Al3–O10 1.785 → 1.870", "Al1–O2 2.195 → 2.279", "Al4–O1 1.930 → 1.855"], "columns": "atom | place at x = 0, in Å from the defect's middle | move to x = 1, in Å | moments at x = 0 and 1, in μB | Bader charges likewise", "nearest_atoms": ["C1 | -0.87 -0.78 0.10 | 0.01 -0.12 0.06 | 0.00 0.05 | -0.47 -0.50", "Hf1 | 1.14 0.41 -0.40 | -0.13 0.01 0.07 | 0.00 0.40 | 2.68 2.30", "O1 | -0.29 -2.13 0.35 | 0.00 -0.13 -0.03 | 0.00 0.03 | -1.39 -1.40", "O2 | -2.34 -0.86 0.33 | -0.02 -0.06 -0.04 | 0.00 0.00 | -1.39 -1.39", "O3 | 2.31 -0.99 0.34 | -0.02 0.01 0.01 | 0.00 0.01 | -1.57 -1.60", "Al1 | -1.00 -0.85 2.07 | 0.03 0.02 0.03 | 0.00 0.02 | 2.56 2.55", "Al2 | -1.03 -0.88 -1.89 | -0.01 -0.03 0.08 | 0.00 0.01 | 2.55 2.54", "O4 | 2.14 2.01 0.31 | -0.03 0.02 0.03 | 0.00 0.01 | -1.59 -1.61", "O5 | 0.59 1.76 -1.88 | 0.00 0.01 0.00 | 0.00 0.01 | -1.61 -1.63", "O6 | 0.72 -0.83 -2.06 | -0.03 0.00 0.01 | 0.00 0.00 | -1.65 -1.66", "Al3 | -1.12 2.05 1.30 | 0.09 -0.06 -0.12 | 0.00 0.23 | 2.56 2.31", "O7 | 2.81 0.46 -1.86 | 0.01 0.01 -0.02 | 0.00 0.01 | -1.63 -1.66", "O8 | 0.44 1.79 2.36 | 0.03 0.06 0.09 | 0.00 0.05 | -1.72 -1.73", "O9 | -0.09 3.17 0.29 | 0.03 0.13 0.02 | 0.00 0.05 | -1.72 -1.73", "Al4 | -1.01 -3.66 -0.58 | 0.00 -0.05 -0.01 | 0.00 0.00 | 2.59 2.59", "O10 | -1.78 3.17 2.52 | 0.05 -0.02 -0.05 | 0.00 0.00 | -1.73 -1.73", "Al5 | -1.03 1.87 3.89 | 0.03 0.01 -0.06 | 0.00 0.00 | 2.59 2.59"]}, "curves_in_HSE06": {"columns": "x | Q in u½Å | the cell's energy in eV above its own minimum, of C_O–Hf_Al(+3) | of C_O–Hf_Al(+2). Brackets mark a point that the curve leaves out, as one charge's electrons are changing their state there or before it, and a dash one that wasn't obtained.", "points": ["-1.58 | -4.18 | 2.606 | (5.929)", "-1.16 | -3.08 | 1.403 | 4.261", "-0.76 | -2.02 | 0.602 | 2.908", "-0.37 | -0.98 | 0.141 | 1.810", "0.00 | 0.00 | 0.000 | 0.995", "0.25 | 0.66 | 0.064 | 0.571", "0.50 | 1.33 | 0.257 | 0.258", "0.75 | 1.99 | 0.578 | 0.066", "1.00 | 2.65 | 1.027 | 0.000", "1.37 | 3.63 | 1.914 | 0.147", "1.74 | 4.61 | 3.083 | 0.608", "2.11 | 5.60 | 4.527 | 1.408", "2.49 | 6.62 | 6.290 | 2.608"]}, "host_crystal": {"primitive_cell_Å": ["-4.7596 0.0000 0.0000", "2.3798 -4.1219 0.0000", "-2.3798 1.3740 4.3321"], "supercell_matrix": [[-2, -3, -1], [0, 2, -1], [3, 0, -1]], "nearest_image_Å": 12.7, "means_over_directions_in_r²SCAN": {"optical_permittivity": 3.1, "static_permittivity": 10.1, "mean_longitudinal_optical_phonon_meV": 108}, "masses_of_one_band_and_valley_in_HSE06": {"electron": {"density_of_states": 0.38, "harmonic_mean": 0.38}, "hole": {"density_of_states": 2.1, "harmonic_mean": 0.9}}}, "notes_on_the_results": {"notes_with_values_in_HSE06_unless_they_name_another_method": ["In C_O–Hf_Al(+3), C has left its site.", "The search for starts, in HSE06 or r²SCAN, met a state well under its own lowest C_O–Hf_Al(+3), at this charge or another, in which the host had rearranged further or another defect had formed. That state wasn't taken as a start.", "This C_O–Hf_Al(+2) lies 1.40 eV above the lowest that was found at that charge, and so is metastable. The level between the two charges' lowest states is at 2.37 eV from the valence band's edge.", "In C_O–Hf_Al(+2), C has left its site.", "The search for starts, in HSE06 or r²SCAN, met a state well under its own lowest C_O–Hf_Al(+2), at this charge or another, in which the host had rearranged further or another defect had formed. That state wasn't taken as a start.", "In the search for starts this pair at +3 lay above its separated parts at every Fermi level, so there it isn't bound, and would last only while they can't move."]}, "run_times": ["HSE06 relaxation and search for lower electronic states in our DFT code, 4 runs (190 atoms): 23 to 32 s each on one H100.", "HSE06 in our DFT code: both charges' relaxations, the points of both curves, and the searches for lower electronic states (190 atoms): 286 s on one H100.", "HSE06 relaxation of the perfect supercell, and band edges in the primitive cell, in our DFT code (190 atoms): 22 s on one H200.", "HSE06 electron–phonon couplings with the band edges in our DFT code (190 atoms): 114 s on one H100.", "DD-r²SCAN in our DFT code: both charges' relaxations, the points of both curves, and the searches for lower electronic states (190 atoms): 218 s on one H100.", "DD-r²SCAN relaxation of the perfect supercell, and band edges in the primitive cell, in our DFT code (190 atoms): 14 s on one H200.", "HISS in our DFT code: both charges' relaxations, the points of both curves, and the searches for lower electronic states (190 atoms): 222 s on one H100.", "HISS relaxation of the perfect supercell, and band edges in the primitive cell, in our DFT code (190 atoms): 28 s on one H200.", "r²SCAN in our DFT code: both charges' relaxations, the points of both curves, and the searches for lower electronic states (190 atoms): 773 s on 32 vCPUs (AMD EPYC 9755).", "r²SCAN relaxation of the perfect supercell, and band edges in the primitive cell, in our DFT code (190 atoms): 12 s on 32 vCPUs (AMD EPYC)."]}